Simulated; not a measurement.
{"formula": "LaY7O12", "space_group": "C2/c", "property": "point defect", "of": {"defect": "N on O's site", "site": ["O", "8f", 0.1067, 0.1333, 0.7555]}, "method": {"name": "HSE06 supercell at one k-point, with the atoms held where r²SCAN left them after a search in PBEsol, and corrected for its size", "program": "VASP 6.6.1, with our DFT code for the band gap and the permittivities, and pydefect 0.10.1 for the correction", "known_error": "Only two deep acceptors' levels were checked, which were 0.06 and 0.13 eV deeper than measured."}, "notes": ["The remaining notes are on the crystal's structure and ground state.", "The gap in r²SCAN is typically 20 to 30% too narrow, by our tests."], "caution": "Some of these results are doubtful; see the notes after them.", "values": {"host_band_gap_eV": 5.57, "stable_charges": null, "transition_levels": [{"charges": "+3/+2", "above_valence_band_eV": 1.21, "below_conduction_band_eV": 4.36}, {"charges": "+2/0", "above_valence_band_eV": null, "below_conduction_band_eV": null}, {"charges": "0/-1", "above_valence_band_eV": 2.42, "below_conduction_band_eV": 3.15}]}, "structure": {"cell": {"a": 15.083, "b": 10.706, "c": 10.697, "beta": 134.75}, "sites": [["La", "4a", 0, 0, 0], ["Y", "4b", 0, 0.5, 0], ["Y", "4e", 0, 0.2235, 0.25], ["Y", "4e", 0, 0.7151, 0.25], ["Y", "8f", 0.2194, 0.2513, 0.721], ["Y", "8f", 0.2463, 0.4982, 0.5269], ["O", "8f", 0.0967, 0.3718, 0.4577], ["O", "8f", 0.1067, 0.1333, 0.7555], ["O", "8f", 0.1278, 0.3584, 0.0296], ["O", "8f", 0.1333, 0.1453, 0.2381], ["O", "8f", 0.1407, 0.404, 0.7699], ["O", "8f", 0.1463, 0.107, 0.5146]], "relaxed_in": "r²SCAN", "starting_structure": "an ordered model of a disordered alloy, made by putting other elements into a structure from the Materials Project or the Crystallography Open Database and relaxing it with the learned potential PET-OMat"}, "ground_state": {"method": "r²SCAN", "program": "our DFT code", "energy_above_hull_meV_per_atom": 13, "magnetic_order": "none"}, "notes_on_the_results": {"notes": ["Charges from +3 to −1 were calculated, in a supercell of 80 atoms whose images lie 10.7 Å apart. There, at one mean-value k-point, away from Γ, VASP relaxed 17 defect structures with PBEsol, and then, with r²SCAN, the best at each charge that the defect held. A relaxation stops, often at its first step in the second functional, once it is predicted to gain under 4 meV more in the first or 8 meV in the second, and that gain is counted. One that runs out of steps may have up to 50 meV left. The size correction (after Kumagai and Oba) uses a static permittivity of 13.7 to 13.8 by axis. Of three sites it is on the one that is lowest at a charge of −1, by 0.01 and 0.04 eV in PBEsol. Its other charges were started only there, and on another site its levels may differ. Of the six sites that O has, only three were calculated.", "VASP then ran HSE06 on five of the defect's structures and on the perfect cell, with the atoms held. Those are the states that were stable in r²SCAN or might become so, and the hybrid hasn't tested any other charge. The valence-band top is the perfect cell's highest level, moved by r²SCAN's step from its k-point to the true top, and the gap of 5.6 eV is HSE06's by our DFT code.", "The study in r²SCAN has these doubts. The closed shell at a charge of +1 came out unstable beside a stable open one, from whose structure it wasn't started. So a lower form or spin of it may have been missed, and its energy and levels aren't settled. The hybrid ran only on its structures, so a level beside a charge of +1 isn't settled here either.", "As the Fermi level rises through the gap, the defect's charge seems to go from +3 to +2, then 0, then −1. (+3/+2) lies 1.21 eV above the valence-band top and 4.36 eV below the conduction-band bottom. (+2/0) isn't settled, and came out 1.77 eV above the valence-band top and 3.80 eV below the conduction-band bottom. It takes more than one electron at once (negative U), and there the charge +1 lies 0.45 eV higher. (0/−1) lies 2.42 eV above the valence-band top and 3.15 eV below the conduction-band bottom.", "Counting from the valence-band top, the study from r²SCAN's energies, in the same gap, has (+3/+2) at 1.19 eV; (+2/0) at 1.62 eV; (0/−1) at 2.42 eV. Not all of that study's levels are settled.", "At a charge of −1, it has 3 Y at 2.22 to 2.31 Å and 1 La at 2.35 Å, where O had 3 Y at 2.26 to 2.35 Å and 1 La at 2.43 Å. At a charge of 0, with one unpaired electron and 76% of the atoms' spin on one N, it has 3 Y at 2.33 to 2.42 Å and 1 La at 2.42 Å, where O had 3 Y at 2.26 to 2.35 Å and 1 La at 2.43 Å. At a charge of +2, with one unpaired electron and 88% of the atoms' spin on one N and one O, it has 1 O at 1.38 Å and 1 Y at 2.32 Å, where O had 3 Y at 2.26 to 2.35 Å and 1 La at 2.43 Å (of which 1 La is now 2.67 Å away and 2 Y are now 2.55 to 3.42 Å away), and lies 1.0 Å off the site, and one O atom has moved 0.9 Å towards the defect's site. At a charge of +3, with two unpaired electrons and 90% of the atoms' spin on one N and one O, it has 1 O at 1.27 Å and 1 Y at 2.46 Å, where O had 3 Y at 2.26 to 2.35 Å and 1 La at 2.43 Å (of which 1 La is now 2.80 Å away and 2 Y are now 2.71 to 3.60 Å away), and lies 1.1 Å off the site, and one O atom has moved 0.9 Å towards the defect's site.", "At a charge of +3, HSE06 leaves a force of 0.7 eV/Å, net of any in the perfect cell, on an atom, so that state might gain up to some tenths of an eV by relaxing.", "Much of the conduction-band bottom lies on La, whose 4f levels r²SCAN misplaces, so the defect's levels are less sure than usual.", "No charge more positive than +3 was calculated, though it may reach one, so a level may be missing. Each charge's spin was chosen in PBEsol, at a k-point that splits degenerate levels, so a higher one may be the true one. Only the nearest neighbours are listed, so longer bonds may be left out.", "HSE06 often makes so wide a gap too narrow, by a few tenths of an eV or, in the widest, by over 2 eV, so levels may lie further from one edge or both than is given, and one just inside the true gap may be missed."]}, "run_times": {"this_property": ["Our DFT code, r²SCAN single point (40 atoms, 24 k-points): 9 s on 16 vCPUs (AMD EPYC).", "Our DFT code, HSE06 single point with band energies (40 atoms, 2×2×2 k-mesh, bands at 3 k-points): 4.6 min on 16 vCPUs (AMD EPYC).", "Our DFT code, r²SCAN single point with band energies (40 atoms, 32 k-points, bands at 4 k-points): 17 s on 16 vCPUs (AMD EPYC).", "Our DFT code, r²SCAN DFPT Γ-point phonons, permittivity and Born charges with their ground state (40 atoms, 24 k-points, further k-points of its own for the field's response): 3.0 min on 16 vCPUs (AMD EPYC).", "pydefect, finite-size charge corrections, 22 runs: 2 to 3 s each on 4 vCPUs, summing to 54 s.", "Its runs, timed or not, include those on the perfect crystal, and the semilocal search for the defect's structures."]}}